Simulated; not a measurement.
{"formula": "Li7Sn2", "space_group": "Cmmm", "property": "relaxed structure and formation energy", "method": {"name": "r²SCAN", "program": "dft", "known_error": "On alloys and other crystals with few anions or none in our tests, it missed measured formation enthalpies by 0.05 eV per atom and volumes by 1.5% on average. Its competing phases and elements may have used one too. Put on one zero, their energies agreed within 0.13 meV per atom in nine of ten, but about one magnetic run in fifty ended in another state."}, "notes": ["A learned potential took the relaxation's first steps, and DFT finished it. No distortion of lower symmetry was looked for, except any that an order of spins or orbitals brings, so the crystal may be unstable against one.", "The values with spin–orbit coupling rest on a further run, with no atom moved. All the others leave it out.", "The hull is built from a list of measured and predicted phases of these elements, in the same method. Most of those were relaxed by a learned potential and then loosely by DFT, which in a few left the potential's cell as it was.", "The states at the Fermi level are averaged over about 0.1 eV.", "A label such as Li1 counts that element's sites, in the structure's order.", "The formation energy is relative to bcc Li and grey Sn.", "r²SCAN puts grey tin, the reference for Sn, about 0.1 eV per atom too far below white tin, the metal (against the real difference in Mehl et al., arXiv:2010.07168). So a metal's formation energy can be about 0.1 eV too high for each Sn atom, as our fit to measured intermetallics also finds, with a wide scatter. That changes its energy above the hull only where elemental Sn is a competing phase."], "caution": "Some of these results are doubtful; see the notes after them.", "structure": {"cell": {"a": 9.786, "b": 13.825, "c": 4.713}, "sites": [["Li", "2a", 0, 0, 0], ["Li", "2c", 0.5, 0, 0.5], ["Li", "4g", 0.3443, 0, 0], ["Li", "4j", 0, 0.1737, 0.5], ["Li", "8p", 0.186, 0.1582, 0], ["Li", "8q", 0.1576, 0.3399, 0.5], ["Sn", "4h", 0.1617, 0, 0.5], ["Sn", "4i", 0, 0.3186, 0]], "relaxed_in": "r²SCAN", "before_relaxation": {"source": "a measured one from the Crystallography Open Database", "space_group": "Cmmm", "cell": {"a": 9.8, "b": 13.8, "c": 4.75}, "sites": [["Li", "2a", 0, 0, 0], ["Li", "2c", 0.5, 0, 0.5], ["Li", "4g", 0.359, 0, 0], ["Li", "4j", 0, 0.179, 0.5], ["Li", "8p", 0.187, 0.154, 0], ["Li", "8q", 0.151, 0.335, 0.5], ["Sn", "4h", 0.153, 0, 0.5], ["Sn", "4i", 0, 0.3127, 0]]}}, "values": {"formation_energy_eV_per_atom": -0.41, "energy_above_hull_meV_per_atom": 3, "cohesive_energy_eV_per_atom": 2.36, "band_gap_eV": 0.0, "states_at_fermi_level_per_eV_per_atom": 0.14, "unenhanced_sommerfeld_coefficient_mJ_per_K2_per_mol_of_atoms": 0.33, "density_g_per_cm3": 2.98, "volume_Å3_per_atom": 17.71, "magnetic_order": "none", "formation_energy_with_spin_orbit_eV_per_atom": -0.411, "band_gap_with_spin_orbit_eV": 0.0, "states_at_fermi_level_with_spin_orbit_per_eV_per_atom": 0.14, "dimensions_of_bonding": 3, "is_polar": false, "nearest_neighbours_Å": {"Li–Li": 2.68, "Li–Sn": 2.83}, "neighbours": {"Li1": "4 Sn at 2.84 Å and 10 Li (4 at 2.85, 4 at 3.36 and 2 at 3.37 Å)", "Li2": "8 Li (4 at 2.70 and 4 at 2.81 Å) and 2 Sn at 3.31 Å [4 more Sn at 3.44 Å]", "Li3": "9 Li at 2.68 to 3.23 Å and 4 Sn (2 at 2.93 and 2 at 2.96 Å)", "Li4": "10 Li (2 at 2.77, 4 at 2.99 and 4 at 3.36 Å) and 4 Sn (2 at 2.88 and 2 at 3.09 Å)", "Li5": "7 Li at 2.68 to 2.99 Å and 4 Sn (1 at 2.87, 1 at 3.09 and 2 at 3.22 Å)", "Li6": "11 Li at 2.70 to 3.46 Å and 3 Sn at 2.83 Å", "Sn1": "13 Li at 2.83 to 3.31 Å and 1 Sn at 3.16 Å", "Sn2": "12 Li at 2.83 to 3.09 Å [2 more Li at 3.44 Å]"}, "lowest_mixture_of_other_formulas": [{"formula": "Li3Sn", "space_group": "R-3m", "share_of_atoms": 0.533, "formation_energy_eV_per_atom": -0.432, "structure_is_from": "our own calculations"}, {"formula": "Li17Sn4", "space_group": "F-43m", "share_of_atoms": 0.467, "formation_energy_eV_per_atom": -0.391, "structure_is_from": "the Materials Project"}], "energy_above_that_mixture_meV_per_atom": 3}, "measured": ["Measured at an unlisted temperature: a = 9.800 Å, b = 13.800 Å and c = 4.750 Å (Zeitschrift für Naturforschung B 30, 6, 1975; COD 7221115). The relaxed volume is 0.7% smaller. In the measured cell, the relaxed fractional coordinates put every atom within 0.15 Å of its measured place. One Sn atom's nearest Sn in the measured crystal lies at 3.00 Å, and in the relaxed one those two lie 3.16 Å apart. Either the calculation or the measurement may be at fault, since published coordinates are often much less sure than the cell.", "The measured enthalpy of formation is −0.422 eV per atom, taking Li₁₃Sn₅'s enthalpy from a CALPHAD assessment, at 298 K, from hydrogen sorption equilibria, taken here to be of the form with space group Cmmm (Taubert, thesis, 2017).", "The measured melting point is 1050 K, by differential scanning calorimetry (Taubert, thesis, 2017).", "The measured standard entropy is 26.93 J/(K·mol of atoms), at 298 K, from the measured heat capacity (Taubert, thesis, 2017).", "A measured enthalpy of formation is usually for about 298 K, and from the elements in their standard states. It includes zero-point motion and the heat that the compound and its elements take up from 0 K, which a calculated formation energy leaves out.", "Measured: density 2.99 g/cm³ (orthorhombic, directly measured density).", "Measured: formation enthalpy -366.3 kJ/mol (powder, 298 K).", "Measured: formation enthalpy -366 kJ/mol (taking Li₁₃Sn₅'s enthalpy from a CALPHAD assessment, at 298 K, from hydrogen sorption equilibria).", "Measured: formation enthalpy -360.9 kJ/mol (powder, calorimetry).", "Measured: volume 17.84 Å³/atom (diffraction)."], "notes_on_the_results": {"notes": ["Another structure of this formula, one built by analogy with a form of Li₇Pb₂, in space group P-3m1, lies 4 meV per atom below the crystal, which counts as a tie, and has nearly the same volume.", "The relaxed crystal is itself among the listed phases, one from the Materials Project, and the Materials Project or the COD lists a sample in its space group.", "No moments survive from a start with parallel spins.", "Its electrons could fill whole bands, but these overlap the next by at least 1.46 eV."]}, "run_times": {"relaxation_and_ground_state": ["r²SCAN single point, 2 runs (18 atoms): 17 s (32 k-points, spin-polarised) and 18 s (120 k-points, light settings) on 4 vCPUs.", "r²SCAN single point, 2 runs (18 atoms): 9 s (288 k-points) and 9 s (120 k-points, spin-polarised, light settings) on 16 vCPUs (AMD EPYC).", "r²SCAN relaxation (18 atoms, 120 k-points, 5 steps): 8 s on 16 vCPUs (AMD EPYC).", "r²SCAN single point with band energies (18 atoms, 144 k-points, bands at 136 k-points): 13 s on 16 vCPUs (AMD EPYC).", "r²SCAN single point with density of states (18 atoms, 54 k-points, 432-point k-mesh for the density of states): 12 s on 16 vCPUs (AMD EPYC).", "r²SCAN+SOC single point with density of states (18 atoms, 54 k-points, 432-point k-mesh for the density of states): 25 s on 16 vCPUs (AMD EPYC).", "Together these used 23 vCPU-minutes."]}}